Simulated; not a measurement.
{"formula": "La6Ge3I5", "space_group": "C2/m", "property": "relaxed structure and formation energy", "method": {"name": "r²SCAN+rVV10", "program": "dft", "known_error": "On compounds with a large volume per atom in our tests, it missed measured formation enthalpies by 0.06 eV per atom and volumes by 1.7% on average. Its competing phases and elements may have used any of our builds. Put on one zero, their energies agreed within 0.13 meV per atom in nine of ten, but about one magnetic run in fifty ended in another state."}, "notes": ["A learned potential took the relaxation's first steps, and DFT finished it. No distortion of lower symmetry was looked for, except any that an order of spins or orbitals brings, so the crystal may be unstable against one.", "The values with spin–orbit coupling rest on a further run, with no atom moved. All the others leave it out.", "The hull is built from a list of measured and predicted phases of these elements, in the same method. Most of those were relaxed by a learned potential and then loosely by DFT, which in a few left the potential's cell as it was.", "The states at the Fermi level are averaged over about 0.1 eV.", "A label such as La1 counts that element's sites, in the structure's order.", "The formation energy is relative to double hcp La, diamond Ge and solid I₂.", "Our list of phases has no other structure of this formula, so none was compared."], "structure": {"cell": {"a": 19.436, "b": 4.438, "c": 14.962, "beta": 128.15}, "sites": [["La", "4i", 0.0676, 0, 0.7092], ["La", "4i", 0.1837, 0, 0.0523], ["La", "4i", 0.4509, 0, 0.8307], ["Ge", "2a", 0, 0, 0], ["Ge", "4i", 0.3731, 0, 0.1257], ["I", "2d", 0, 0.5, 0.5], ["I", "4i", 0.1311, 0, 0.3803], ["I", "4i", 0.2458, 0, 0.7357]], "relaxed_in": "r²SCAN+rVV10", "before_relaxation": {"source": "a measured one from the Crystallography Open Database", "space_group": "C2/m", "cell": {"a": 19.338, "b": 4.423, "c": 14.895, "beta": 128.16}, "sites": [["La", "4i", 0.0673, 0, 0.7093], ["La", "4i", 0.1837, 0, 0.0529], ["La", "4i", 0.4507, 0, 0.8299], ["Ge", "2a", 0, 0, 0], ["Ge", "4i", 0.3726, 0, 0.125], ["I", "2d", 0, 0.5, 0.5], ["I", "4i", 0.1316, 0, 0.3812], ["I", "4i", 0.2454, 0, 0.7351]]}}, "values": {"formation_energy_eV_per_atom": -1.449, "energy_above_hull_meV_per_atom": 0, "cohesive_energy_eV_per_atom": 4.65, "band_gap_eV": 0.0, "states_at_fermi_level_per_eV_per_atom": 0.23, "unenhanced_sommerfeld_coefficient_mJ_per_K2_per_mol_of_atoms": 0.54, "density_g_per_cm3": 5.52, "volume_Å3_per_atom": 36.25, "magnetic_order": "none", "formation_energy_with_spin_orbit_eV_per_atom": -1.442, "band_gap_with_spin_orbit_eV": 0.0, "states_at_fermi_level_with_spin_orbit_per_eV_per_atom": 0.23, "dimensions_of_bonding": 3, "is_polar": false, "nearest_neighbours_Å": {"La–Ge": 2.97, "La–I": 3.21}, "neighbours": {"La1": "2 Ge at 2.97 Å and 4 I (1 at 3.21, 1 at 3.23 and 2 at 3.37 Å)", "La2": "4 Ge (2 at 3.10, 1 at 3.13 and 1 at 3.15 Å) and 2 I at 3.39 Å", "La3": "3 Ge (2 at 3.04 and 1 at 3.06 Å) and 3 I (1 at 3.30 and 2 at 3.35 Å)", "Ge1 and Ge2": "6 La at 2.97 to 3.15 Å [octahedron, angles 86 to 97°]", "I1": "4 La at 3.37 Å", "I2": "3 La (1 at 3.21 and 2 at 3.35 Å)", "I3": "4 La (1 at 3.23, 1 at 3.30 and 2 at 3.39 Å)"}, "lowest_mixture_of_other_formulas": [{"formula": "La4Ge2I3", "space_group": "P-3m1", "share_of_atoms": 0.643, "formation_energy_eV_per_atom": -1.406, "structure_is_from": "Alexandria"}, {"formula": "La2GeI2", "space_group": "R-3m", "share_of_atoms": 0.357, "formation_energy_eV_per_atom": -1.49, "structure_is_from": "the Materials Project"}], "energy_above_that_mixture_meV_per_atom": -13}, "measured": ["Measured at an unlisted temperature: a = 19.338 Å, b = 4.423 Å, c = 14.895 Å and β = 128.16° (Mattausch et al., Zeitschrift für anorganische und allgemeine Chemie 631, 302, 2005; COD 1535114). The relaxed volume is 1.3% larger. In the measured cell, the relaxed fractional coordinates put every atom within 0.02 Å of its measured place.", "Measured: volume 35.78 Å³/atom (diffraction)."], "notes_on_the_results": {"notes": ["Through its 4 I, La1 shares an edge with 1 La, and corners with 9 La (La–I–La 82 to 180°). Through its 2 I, La2 shares corners with 6 La (La–I–La 82 to 85°). Through its 3 I, La3 shares corners with 7 La (La–I–La 82 to 166°). That count leaves out Ge.", "The relaxed crystal is itself among the listed phases, and the Materials Project or the COD lists a sample in its space group.", "No lower state came from starting with parallel spins."]}, "run_times": {"relaxation_and_ground_state": ["r²SCAN+rVV10 single point (14 atoms, 20 k-points, spin-polarised): 40 s on 4 vCPUs (AMD EPYC).", "r²SCAN+rVV10 single point, 3 runs (14 atoms, 81 k-points, light settings): from 9 s to 19 s (spin-polarised) on 16 vCPUs (AMD EPYC), summing to 46 s.", "r²SCAN+rVV10 relaxation, 2 runs (14 atoms): 32 s (80 k-points, 6 steps) and 37 s (225 k-points, 4 steps) on 16 vCPUs (AMD EPYC).", "r²SCAN+rVV10 single point with band energies (14 atoms, 96 k-points, bands at 156 k-points): 40 s on 16 vCPUs (AMD EPYC).", "r²SCAN+rVV10 single point with density of states (14 atoms, 48 k-points, 384-point k-mesh for the density of states): 23 s on 16 vCPUs (AMD EPYC).", "r²SCAN+rVV10+SOC single point with density of states (14 atoms, 48 k-points, 384-point k-mesh for the density of states): 97 s on 16 vCPUs (AMD EPYC).", "Together these used 76 vCPU-minutes."]}}